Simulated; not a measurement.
{"formula": "Y6Te3SeS2", "space_group": "C2/m", "property": "Bader charges", "method": {"name": "r²SCAN+rVV10, with Bader's analysis of the density", "program": "our DFT code", "known_error": "In our tests on over 100 crystals, our DFT code's and VASP's mean charges of an element differed by 0.01 e in the median, and by about 0.3 e at most, in perchlorates, where our DFT code's match a calculation with all the electrons."}, "notes": ["A Bader charge is not an oxidation state: in a salt it's usually smaller, and in an alloy it also counts how the atoms share the space.", "Our own script averages the atoms' charges, and gives any maximum of the density on a bond between two like atoms of a non-metal or metalloid to those atoms.", "Electrons between the atoms, as in an electride, count as an atom's unless the density has a maximum there.", "The values leave out spin–orbit coupling."], "values": {"mean_charges_e": {"Y": 1.64, "Te": -1.44, "Se": -1.7, "S": -1.91}, "mean_basin_volumes_Å3": {"Y": 16.5, "Te": 39.2, "Se": 31.0, "S": 27.9}}, "structure": {"cell": {"a": 7.11, "b": 12.335, "c": 7.311, "beta": 108.93}, "sites": [["Y", "4i", 0.2216, 0, 0.7042], ["Y", "8j", 0.2423, 0.3272, 0.7076], ["Te", "2a", 0, 0, 0], ["Te", "4g", 0, 0.3372, 0], ["Se", "2d", 0, 0.5, 0.5], ["S", "4h", 0, 0.1675, 0.5]], "relaxed_in": "r²SCAN+rVV10", "starting_structure": "a calculated one from the Alexandria database"}, "ground_state": {"method": "r²SCAN+rVV10", "program": "our DFT code", "energy_above_hull_meV_per_atom": 38, "magnetic_order": "none"}, "run_times": {"this_property": ["Our DFT code, r²SCAN+rVV10 single point with Bader charges (12 atoms, 288 k-points): 26 s on 16 vCPUs (AMD EPYC)."]}}